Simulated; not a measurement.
{"formula": "AgMnTeO6", "space_group": "P-31c", "property": "relaxed structure and formation energy", "method": {"name": "r²SCAN", "program": "dft", "known_error": "On oxides and halides in our tests, it missed measured formation enthalpies by 0.07 eV per atom and volumes by 1% on average. Its competing phases and elements may have used any of our builds. Put on one zero, their energies agreed within 0.13 meV per atom in nine of ten, but about one magnetic run in fifty ended in another state."}, "notes": ["The values with spin–orbit coupling rest on a further run, with no atom moved and the spins started along c. All the others leave it out.", "The hull is built from a list of measured and predicted phases of these elements, in the same method. Most of those were relaxed by a learned potential and then loosely by DFT, which in a few left the potential's cell as it was.", "In our tests the cohesive energies of 22 transition metals missed by 0.4 eV per atom on average, and a compound carries its elements' errors in proportion.", "Our list of phases has no other structure of this formula, so none was compared.", "Without a U, r²SCAN can turn an insulating oxide or halide with moments into a metal.", "r²SCAN can give a metal moments that are too large, or that the real one lacks, and can choose the wrong order."], "caution": "Some of these results are doubtful; see the notes after them.", "values": {"formation_energy_eV_per_atom": -1.154, "energy_above_hull_meV_per_atom": 6, "cohesive_energy_eV_per_atom": 3.98, "band_gap_eV": 0.0, "states_at_fermi_level_per_eV_per_atom": 0.29, "unenhanced_sommerfeld_coefficient_mJ_per_K2_per_mol_of_atoms": 0.69, "density_g_per_cm3": 6.08, "volume_Å3_per_atom": 11.73, "magnetic_order": "ferrimagnetic", "kind_of_order_is_decided_in_this_method": true, "net_moment_μB_per_formula_unit": 2.0, "formation_energy_with_spin_orbit_eV_per_atom": -1.148, "band_gap_with_spin_orbit_eV": 0.0, "states_at_fermi_level_with_spin_orbit_per_eV_per_atom": 0.29, "dimensions_of_bonding": 3, "is_polar": false, "nearest_neighbours_Å": {"Mn–O": 1.89, "Te–O": 1.93, "Ag–O": 2.3}, "neighbours": {"Ag": "6 O at 2.30 Å [AgO₆ octahedron]", "Mn": "6 O at 1.89 Å [MnO₆ octahedron, angles 82 to 95°]", "Te": "6 O at 1.93 Å [TeO₆ octahedron, angles 79 to 95°]", "O": "1 Mn at 1.89 Å, 1 Te at 1.93 Å (Mn–O–Te 100°) and 1 Ag at 2.30 Å"}, "shortest_distances_of_other_pairs_Å": {"Ag–Mn": 3.77}, "lowest_mixture_of_other_formulas": [{"formula": "Ag2MnTeO6", "space_group": "P-31c", "share_of_atoms": 0.556, "formation_energy_eV_per_atom": -1.112, "structure_is_from": "our own calculations"}, {"formula": "TeO3", "space_group": "R-3c", "share_of_atoms": 0.222, "formation_energy_eV_per_atom": -0.932, "structure_is_from": "the Materials Project"}, {"formula": "MnO2", "space_group": "P4_2/mnm", "share_of_atoms": 0.167, "formation_energy_eV_per_atom": -2.008, "structure_is_from": "the Materials Project"}, {"formula": "O2", "space_group": "C2/m", "share_of_atoms": 0.056, "formation_energy_eV_per_atom": -0.028, "structure_is_from": "the Materials Project"}], "energy_above_that_mixture_meV_per_atom": 6}, "structure": {"cell": {"a": 5.056, "c": 9.537}, "sites": [["Ag", "2b", 0, 0, 0], ["Mn", "2c", "1/3", "2/3", 0.25], ["Te", "2d", "2/3", "1/3", 0.25], ["O", "12i", 0.0061, 0.3739, 0.14]], "relaxed_in": "r²SCAN", "before_relaxation": {"source": "a calculated one from the Alexandria database", "space_group": "P-31c", "cell": {"a": 5.153, "c": 9.688}, "sites": [["Ag", "2b", 0, 0, 0], ["Mn", "2c", "1/3", "2/3", 0.25], ["Te", "2d", "2/3", "1/3", 0.25], ["O", "12i", 0.0033, 0.372, 0.1399]]}}, "notes_on_the_results": {"notes": ["A learned potential took the relaxation's first steps, and DFT finished it. Its relaxation looked for no distortion of lower symmetry, except any that an order of spins or orbitals brings. A separate calculation of its harmonic phonons, in the same method, gave an imaginary mode. That may mean that the crystal would distort at 0 K, but in a metal or a magnet it can also be only an error of that calculation. These values are for the structure as given.", "The states at the Fermi level are averaged over about 0.1 eV. Its bands overlap so little that this average may be what gives it most of them, so they and the Sommerfeld coefficient are only rough.", "Through its 6 O, Ag shares corners with 6 Mn and 6 Te. Through its 6 O, Mn shares edges with 3 Te, and corners with 6 Ag. Through its 6 O, Te shares edges with 3 Mn, and corners with 6 Ag.", "The formation energy is relative to fcc Ag, antiferromagnetic δ-Mn (lower in r²SCAN than its usual form), trigonal Te and O₂ molecules.", "The relaxed crystal is itself among the listed phases, one from Alexandria.", "It has no gap, as the valence and conduction bands overlap, by at least 0.15 eV.", "With spin–orbit coupling it has no gap, as the valence and conduction bands, of both spins together, overlap by at least 0.14 eV. Without it there is none, as they overlap by at least 0.15 eV. The two overlaps come from different k-points, so a change in them needn't all be the coupling's."]}, "run_times": {"relaxation_and_ground_state": ["The learned potential PET-OMat, first guess at the structure, which DFT may not use (18 atoms): 10 s on 4 vCPUs (AMD EPYC).", "r²SCAN single point, 9 runs (spin-polarised): from 4 s (18 atoms, 48 k-points) to 30 s (36 atoms, 96 k-points, light settings) on 16 vCPUs, summing to 2.6 min.", "r²SCAN single point, 15 runs: from 8 s (18 atoms, 108 k-points, spin-polarised, light settings) to 2.1 min (18 atoms, 150 k-points, spin-polarised, light settings) on 4 vCPUs, summing to 11 min.", "r²SCAN relaxation (18 atoms, 256 k-points, spin-polarised, 7 steps): 4 s on one H100 GPU.", "r²SCAN relaxation (18 atoms, 256 k-points, spin-polarised, 5 steps): 11 s on 16 vCPUs (AMD EPYC).", "r²SCAN single point, 2 runs (36 atoms, 96 k-points, spin-polarised, light settings): 61 s to 1.8 min each on one H100 GPU.", "r²SCAN single point (18 atoms, 196 k-points, spin-polarised, light settings): 13 s on 16 vCPUs (AMD EPYC).", "r²SCAN single point with band energies, 2 runs (18 atoms, 600 k-points, spin-polarised): 1.8 min (bands at 84 k-points) and 2.2 min (bands at 144 k-points) on 4 vCPUs (Intel Xeon).", "r²SCAN single point with band energies, 3 runs (18 atoms, 600 k-points, spin-polarised): from 20 s (bands at 9 k-points) to 71 s (bands at 442 k-points) on 16 vCPUs, summing to 1.9 min.", "r²SCAN single point with density of states (18 atoms, 108 k-points, 864-point k-mesh for the density of states, spin-polarised): 6 s on one H100 GPU.", "r²SCAN+SOC single point with density of states (18 atoms, 108 k-points, 864-point k-mesh for the density of states): 15 s on one H100 GPU.", "r²SCAN+SOC single point with band energies (18 atoms, 108 k-points, bands at 17 k-points): 8.0 min on 4 vCPUs (Intel Xeon Platinum 8375C).", "Together these used 2.8 vCPU-hours and 3.2 min of an H100."]}}